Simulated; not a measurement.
{"title": "On W(110) with an adatom, one W atom takes 5 CO", "sort": "ligands on a metal's adatom", "process": "A model of a step in thermal atomic layer etching. Materials and reagents are varied systematically, so this pair needn't be a known or workable etch.", "surface": "W(110) with an adatom. The reacting atom is the added W. It starts with 4 W as neighbours.", "notation": "Each energy is that of its equation's right side less the left, so it's negative where energy is released. What isn't in square brackets is a gas.", "series": [{"series": "On metals with an adatom, a metal atom takes 5 CO", "what_changes": "the surface", "here": "W(110) with an adatom"}, {"series": "On a body-centred cubic metal's (110) face with an adatom, a metal atom takes 5 CO", "what_changes": "the metal", "here": "W"}, {"series": "On W(110) with an adatom, one W atom takes one CO after another", "what_changes": "their number", "here": 5}], "method": {"slab": "The slab was cut from the crystal at r²SCAN+rVV10's lattice, with 3 atomic layers, of which the lowest is held at the bulk's places. One further atom sits where the crystal would go on. For this record DFT relaxed all but the 25 held atoms of the slab's 76 (W₇₆), in a periodic cell of 15.81 by 13.69 Å at 55° (1.77 nm²) that is 25 Å high.", "dft": "Plane-wave PAW DFT in our DFT code, with a cutoff of 570 eV (around which the plane waves fade out), a 3×3 mesh of k-points centred on Γ, Gaussian smearing of 0.1 eV and a dipole correction. Each gas is one molecule in a box, at the same cutoff. Structures were converged on r²SCAN+rVV10's own forces, to 0.03 eV/Å unless a doubt says otherwise, by our optimiser, in which a learned potential only chooses the next point. Each energy is then a single point with a search for lower electronic states, magnetic ones included. The values in rev-vdW-DF2 and RPBE are such single points on r²SCAN+rVV10's structures, and not those methods' own minima or saddles. RPBE has no dispersion term, so can put a state that dispersion binds, as it does a large adsorbed molecule, far too high.", "search": "Each changed surface was searched with the potential PET-MAD-S 1.6, learned from r²SCAN without spin, with D3(BJ) added, in 144 relaxations from random starts, short hot dynamics and ligands placed anew. The lowest forms were then annealed and ranked again by a second learned potential, for further starts. Only forms in which every ligand is whole and bonded to the reacting atom, and no other metal atom has moved by over 1.6 Å, were counted. Each ligand also had to be no more than 0.3 Å further from the adatom than from the terrace, unless DFT left it with a short bond to the adatom. More starts were then made from these states' forms and their relatives' (with other ligands, or more or fewer, on this slab or a like one), and most were first relaxed and ranked with a second learned potential. Such a start led DFT to the given form of [the surface with 4 CO on its W atom] and [the surface with 5 CO on its W atom]. This record's counts and times leave out that ranking, and the starts that weren't kept. Molecules' shapes and spins were searched with the learned potential OrbMol-v2. DFT relaxed the lowest one or few of each, and its own lowest is given. A lower form may exist.", "crystal": "The bulk crystal is W in the space group Im-3m, relaxed in r²SCAN+rVV10, with a 21×21×21 mesh of k-points."}, "known_errors": ["This sort of step hasn't been checked against measurements on surfaces.", "A search with twice the effort and another seed led DFT to a form of one of the changed surfaces over 0.1 eV lower in 11 of 46 repeated cases (by up to 1.33 eV). Those repeats were made without any deeper search. On halides, slabs with 1.5 to 2.1 times the atoms changed 12 cases' energies by 0.076 eV on average (2.1% of their mean size), and by at most 0.22. VASP, on the same structures and where it found the same total moments, changed 26 cases' energies by 0.035 eV on average (1.3% of their mean size), and by at most 0.18. A finer k-mesh changed 24 cases' energies by 0.007 eV on average (0.2% of their mean size), and by at most 0.08.", "Molecules and crystals passed our check of the changes between like cases, against measured or tabulated enthalpies, which include the vibrations that these energies lack. r²SCAN+rVV10's mean errors, with their shares of the enthalpies' mean size, were 0.17 eV (5%) for 19 sublimations of halides, 0.10 eV (9%) for 13 gaseous dimers and adducts, 0.31 eV (33%) for 9 gas reactions that each exchange two to four F for Cl (half of it from InF₃ alone) and 0.33 eV (35%) for 4 reactions that form gaseous acetylacetonates. In the first two groups its values mostly lie above the enthalpies. On r²SCAN+rVV10's structures the four shares were 4, 8, 50 and 52% in HSE06-D3(BJ); 11, 10, 39 and 46% in rev-vdW-DF2; 43, 42, 41 and 53% in RPBE; 4, 5, 35 and 24% in ωB97M-V.", "No carbonyl was checked against measurements, and these methods may all bind CO far too strongly. The hybrids bind two CO to gaseous CoCl₂, NiCl₂ and CuCl 24 to 59% more weakly than r²SCAN+rVV10 does.", "Energies are electronic ones, extrapolated to no smearing, with no zero-point, thermal or entropy terms and no spin–orbit coupling. They hold for this slab and coverage, and the slab's size wasn't varied for this case.", "These are differences between minima. No barrier was calculated, nor any decomposition of the ligands, and each gas is the one written molecule, though some would condense or form larger ones."], "values": [{"quantity": "energy to take up the last ligand", "definition": "[the surface with 4 CO on its W atom] + CO → [the surface with 5 CO on its W atom]", "eV": {"r²SCAN+rVV10": -1.7, "rev-vdW-DF2": -1.6, "RPBE": -1.25}, "agreement": "The 2 methods with dispersion agree on the sign, and span 0.10 eV, or 6% of r²SCAN+rVV10's value. RPBE, without dispersion, has the same sign as r²SCAN+rVV10."}, {"quantity": "energy for the atom to leave with its ligands", "definition": "[the surface with 5 CO on its W atom] → [the surface without its W atom] + W(CO)₅", "eV": {"r²SCAN+rVV10": 7.54, "rev-vdW-DF2": 6.92, "RPBE": 4.3}, "agreement": "The 2 methods with dispersion agree on the sign, and span 0.62 eV, or 8% of r²SCAN+rVV10's value. RPBE, without dispersion, has the same sign as r²SCAN+rVV10."}, {"quantity": "energy of the whole removal from this site", "definition": "[the starting surface] + 5 CO → [the surface without its W atom] + W(CO)₅", "eV": {"r²SCAN+rVV10": -4.13, "rev-vdW-DF2": -3.87, "RPBE": -3.57}, "agreement": "The 2 methods with dispersion agree on the sign, and span 0.26 eV, or 6% of r²SCAN+rVV10's value. RPBE, without dispersion, has the same sign as r²SCAN+rVV10."}, {"quantity": "energy of the whole removal from the bulk crystal", "definition": "[one W atom's share of the bulk crystal] + 5 CO → W(CO)₅", "eV": {"r²SCAN+rVV10": -2.94, "rev-vdW-DF2": -2.89, "RPBE": -2.63}, "agreement": "The 2 methods with dispersion agree on the sign, and span 0.05 eV, or 2% of r²SCAN+rVV10's value. RPBE, without dispersion, has the same sign as r²SCAN+rVV10."}], "notes": ["With 4 CO, a ligand lies over 0.3 Å nearer to a terrace atom than to the adatom, but still has a bond to both.", "In the surface with 4 CO on its W atom one CO has a Bader charge of -1.3, so the surface has reduced it, and it's no longer a plain neutral donor.", "With 4 CO, a CO is bound side-on, by its O too.", "In the search for the surface with 5 CO on its W atom, the learned potential met a form 0.63 eV below the given one, in which a ligand broke up or bonded to another atom than a metal's, and which DFT didn't calculate. That form was passed over, so the state may be metastable.", "With 5 CO, a ligand lies over 0.3 Å nearer to a terrace atom than to the adatom, but still has a bond to both.", "In the surface with 5 CO on its W atom one CO has a Bader charge of -1.3, so the surface has reduced it, and it's no longer a plain neutral donor.", "With 5 CO, a CO is bound side-on, by its O too."], "states": {"about": "All of these are r²SCAN+rVV10's, unless a key names another method. An atom's number is its place in the cell, and a bonded neighbour is any atom within about 1.3 times the sum of the covalent radii. Where a molecule has no bound empty level, its LUMO is a state of its box. A d band's centre is taken from 10 eV below the Fermi level to 5 eV above. The dipole is the whole cell's, and is positive where its positive end is on top. Numbers differ from state to state. Positions are those of the reacting atom, its ligands and their bonded neighbours, or of the atoms around a vacancy, with the vacuum along +z.", "each": [{"state": "the starting surface", "formula": "W₇₆", "bonded_neighbours_Å": {"W76": "W63 2.44, W64 2.44, W59 2.77, W68 2.77"}, "bonds_that_tie_it_to_the_surface_Å": {"W76": [2.44, 2.44, 2.77, 2.77]}, "bader_charges_e": {"W76": -0.19}, "work_function_eV": 4.59, "d_band_centres_from_the_fermi_level_eV": {"W76": 0.05}, "dipole_e_Å": 0.34, "positions_Å": "W59 11.06 2.30 10.45; W63 9.45 4.47 10.34; W64 12.68 4.47 10.34; W68 11.06 6.64 10.45; W76 11.06 4.47 12.17"}, {"state": "the surface with 4 CO on its W atom", "formula": "W₇₆C₄O₄", "other_starts_relaxed_by_dft_lie_higher_by_eV": [0.72, 0.73, 0.75, 0.76, 1.01], "bonded_neighbours_Å": {"W76": "C83 2.10, C79 2.10, C77 2.46, C81 2.47, O82 2.13, O78 2.13, W64 2.61, W63 2.61, W68 2.96, W59 2.99"}, "bonds_that_tie_it_to_the_surface_Å": {"W76": [2.61, 2.61, 2.96, 2.99]}, "ligands'_bonds_to_metal_atoms_Å": ["CO: C77–W59 2.19, C77–W60 2.15, C77–W64 2.43, C77–W76 2.46, O78–W76 2.13", "CO: C79–W63 2.20, C79–W67 2.30, C79–W68 2.34, C79–W76 2.10, O80–W67 2.04", "CO: C81–W58 2.15, C81–W59 2.19, C81–W63 2.43, C81–W76 2.47, O82–W76 2.13", "CO: C83–W64 2.20, C83–W68 2.35, C83–W69 2.30, C83–W76 2.10, O84–W69 2.05"], "rise_from_its_starting_place_Å": 0.15, "bader_charges_e": {"W76": 1.42, "C77": -0.03, "C79": -0.2, "C81": -0.03, "C83": -0.19, "sum over the ligands": -4.97}, "work_function_eV": 5.17, "d_band_centres_from_the_fermi_level_eV": {"W76": -0.61}, "dipole_e_Å": -0.23}, {"state": "the surface with 5 CO on its W atom", "formula": "W₇₆C₅O₅", "other_starts_relaxed_by_dft_lie_higher_by_eV": [0.88, 0.9, 0.97, 1.37, 1.38], "bonded_neighbours_Å": {"W76": "C83 2.06, C85 2.13, C79 2.13, C81 2.45, C77 2.46, O82 2.17, O78 2.17, W64 2.67, W63 2.67, W68 3.00, W59 3.05"}, "bonds_that_tie_it_to_the_surface_Å": {"W76": [2.67, 2.67, 3.0, 3.05]}, "ligands'_bonds_to_metal_atoms_Å": ["CO: C77–W59 2.15, C77–W60 2.20, C77–W64 2.41, C77–W76 2.46, O78–W76 2.17", "CO: C79–W63 2.17, C79–W67 2.29, C79–W68 2.36, C79–W76 2.13, O80–W67 2.06", "CO: C81–W58 2.20, C81–W59 2.15, C81–W63 2.41, C81–W76 2.45, O82–W76 2.17", "CO: C83–W76 2.06", "CO: C85–W64 2.17, C85–W68 2.36, C85–W69 2.29, C85–W76 2.13, O86–W69 2.06"], "rise_from_its_starting_place_Å": 0.23, "bader_charges_e": {"W76": 1.58, "C77": -0.03, "C79": -0.16, "C81": -0.03, "C83": 0.99, "C85": -0.16, "sum over the ligands": -5.07}, "work_function_eV": 5.24, "d_band_centres_from_the_fermi_level_eV": {"W76": -0.81}, "dipole_e_Å": -0.29, "positions_Å": "W58 7.91 2.25 10.40; W59 11.06 2.20 10.34; W60 14.22 2.25 10.40; W63 9.45 4.45 10.27; W64 12.68 4.45 10.27; W67 7.92 6.70 10.54; W68 11.06 6.72 10.43; W69 14.21 6.70 10.54; W76 11.06 4.45 12.40; C77 12.57 2.60 11.82; O78 12.47 2.93 13.05; C79 9.50 5.82 11.95; O80 8.54 6.54 12.49; C81 9.56 2.60 11.82; O82 9.66 2.93 13.05; C83 11.06 5.55 14.14; O84 11.06 6.24 15.04; C85 12.63 5.82 11.95; O86 13.59 6.53 12.49"}, {"state": "CO", "formula": "CO", "bader_charges_e": {"C1": 1.21}}, {"state": "the surface without its W atom", "formula": "W₇₅", "work_function_eV": 4.94, "dipole_e_Å": 0.0}, {"state": "W(CO)₅", "formula": "WC₅O₅", "other_starts_relaxed_by_dft_lie_higher_by_eV": [0.0], "bonded_neighbours_Å": {"W1": "C4 1.93, C10 2.04, C2 2.04, C8 2.04, C6 2.04"}, "bader_charges_e": {"W1": 1.53, "C2": 0.87, "C4": 0.84, "C6": 0.87, "C8": 0.87, "C10": 0.87}, "homo_lumo_gap_eV": {"r²SCAN+rVV10": 2.11}, "positions_Å": "W1 8.36 9.71 8.49; C2 7.06 10.42 9.89; O3 6.32 10.78 10.68; C4 7.97 7.91 9.07; O5 7.74 6.83 9.42; C6 6.84 9.60 7.13; O7 5.99 9.50 6.38; C8 9.88 9.82 9.85; O9 10.72 9.85 10.62; C10 9.66 8.97 7.10; O11 10.38 8.50 6.34"}]}, "run_times": ["r²SCAN+rVV10 relaxation in our DFT code, with the learned potential PET-MAD choosing the steps, 13 runs (76 to 86 atoms): 631 to 1,996 s each on 32 vCPUs (AMD EPYC, AMD EPYC 9755, Intel Xeon, Intel Xeon 6975P-C).", "r²SCAN+rVV10 single point in our DFT code, with a search for lower electronic states, 13 runs (76 to 86 atoms): 637 to 2,180 s each on 32 vCPUs (AMD EPYC, AMD EPYC 9755, Intel Xeon).", "rev-vdW-DF2 single point in our DFT code, with a search for lower electronic states, 2 runs (75 to 76 atoms): 688 to 737 s each on 16 vCPUs (AMD EPYC 9755, Intel Xeon).", "RPBE single point in our DFT code, with a search for lower electronic states, 2 runs (75 to 76 atoms): 430 to 644 s each on 16 vCPUs (AMD EPYC, Intel Xeon 6975P-C).", "search for low forms with the learned potential PET-MAD and D3(BJ), 6 runs (75 to 86 atoms): 729 to 1,509 s each on 16 vCPUs (AMD EPYC).", "anneals by molecular dynamics, and relaxations with a learned potential, and not DFT, 3 runs (75 to 86 atoms): 36 to 152 s each on one shared H100.", "rev-vdW-DF2 single point in our DFT code, with a search for lower electronic states, 2 runs (84 to 86 atoms): 422 to 539 s each on 32 vCPUs (AMD EPYC 9755).", "RPBE single point in our DFT code, with a search for lower electronic states, 2 runs (84 to 86 atoms): 448 to 508 s each on 32 vCPUs (AMD EPYC 9755).", "search for a molecule's low forms with the learned potential OrbMol-v2, 2 runs (3 to 11 atoms): 7 to 63 s each on 8 vCPUs (AMD EPYC, Intel Xeon).", "r²SCAN+rVV10 relaxation of a molecule in our DFT code, with the learned potential OrbMol-v2 choosing the steps, 3 runs (2 to 11 atoms): 11 to 556 s each on 16 vCPUs (AMD EPYC, Intel Xeon).", "r²SCAN+rVV10 single point of a molecule in our DFT code, with a search for lower electronic states (2 atoms): 36 s on 8 vCPUs (AMD EPYC).", "rev-vdW-DF2 single point of a molecule in our DFT code, with a search for lower electronic states (2 atoms): 18 s on 8 vCPUs (AMD EPYC).", "RPBE single point of a molecule in our DFT code, with a search for lower electronic states (2 atoms): 11 s on 8 vCPUs (AMD EPYC).", "r²SCAN+rVV10 relaxation in our DFT code, with the learned potential PET-MAD choosing the steps (75 atoms): 253 s on 16 vCPUs (Intel Xeon).", "r²SCAN+rVV10 single point in our DFT code, with a search for lower electronic states (75 atoms): 1,150 s on 16 vCPUs (AMD EPYC).", "r²SCAN+rVV10 single point of a molecule in our DFT code, with a search for lower electronic states, 2 runs (11 atoms): 76 to 88 s each on 16 vCPUs (AMD EPYC).", "rev-vdW-DF2 single point of a molecule in our DFT code, with a search for lower electronic states (11 atoms): 37 s on 16 vCPUs (AMD EPYC 9755).", "RPBE single point of a molecule in our DFT code, with a search for lower electronic states (11 atoms): 16 s on 16 vCPUs (Intel Xeon 6975P-C).", "r²SCAN+rVV10 single point of the bulk crystal in our DFT code, with a search for lower electronic states (1 atoms): 7 s on 16 vCPUs (Intel Xeon 6975P-C).", "rev-vdW-DF2 single point of the bulk crystal in our DFT code, with a search for lower electronic states (1 atoms): 9 s on 16 vCPUs (Intel Xeon 6975P-C).", "RPBE single point of the bulk crystal in our DFT code, with a search for lower electronic states (1 atoms): 7 s on 16 vCPUs (Intel Xeon 6975P-C)."]}